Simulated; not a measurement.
{"fragment": "F2", "formula": "F2", "face": "CoSi(100)", "about": "Part of a network of reactions for the thermal atomic layer deposition of CoSi on itself. The slab was cut from the crystal at rev-vdW-DF2's lattice (a = 4.419 Å), and is 7.5 Å thick, with its lowest 50% of atoms held and Co and Si outermost. In rev-vdW-DF2 it had the lowest surface energy, by only 1 to 3%, of 29 endings of 6 low-index faces that aren't polar, each in its smallest cell, at chemical potentials midway between those of the film's equilibria with its two neighbouring solids. In rev-vdW-DF2's tests of this slab with Cl, CO and an adatom, a finer k-mesh than the energies' moved an energy of adsorption by up to 0.008 eV (0.5%), a wider cell (where the site was the same) by 0.005 eV (0.3%), and more held layers by 0.01 eV (0.7%), where the percentages are of those energies' mean size. The clean slab has no moment in rev-vdW-DF2, but r²SCAN+rVV10 has a magnetic state that is 20 meV an atom lower, which isn't used.", "method": "Plane-wave PAW DFT. rev-vdW-DF2 made the structures and vibrations, from starts that learned potentials proposed, and r²SCAN+rVV10, optB88-vdW and RPBE are single points on those structures. optB88-vdW is close kin to rev-vdW-DF2, so their agreement shows little, and RPBE has no dispersion, so it binds large fragments too weakly. A star marks what is adsorbed. Each fragment is alone in its cell on a clean face, where a film that grows is crowded and rough. Energies are electronic, with no zero-point energy unless they say so. The slab is Co48Si48, with its lowest 48 atoms held, in a cell of 1.17 nm² by 25 Å, with a dipole correction. Its k-mesh is 2×2 shifted for structures and 3×3 for energies, which are extrapolated from a Gaussian smearing of 0.2 eV. Each energy had a search for lower electronic states. rev-vdW-DF2's also tested for a magnet, and the other methods have spin only where it found one. Free molecules and solids were relaxed in rev-vdW-DF2 too, in cells and meshes of their own, and each method has one cutoff for them and the slab. Atoms count as bonded within 1.22 times the sum of their covalent radii plus 0.1 Å, and hollows of different stacking aren't told apart. Wavenumbers are with the slab held still, so by the reduced mass the stretch of a bond to one of its atoms is too low, by up to about half where that atom is much the lighter.", "search": "The learned potential PET-MAD relaxed 40 starts, which were made by docking it at random sites. Another learned potential relaxed 48 more starts. DFT relaxed 4 of the proposed structures.", "known_errors": ["Against 9 binding energies of H, O and small molecules on Ru, Rh and Ir, derived from measurements, the mean absolute error was 0.33 eV (29% of the mean size) in rev-vdW-DF2, 0.49 (43%) in r²SCAN+rVV10, 0.33 (29%) in optB88-vdW and 0.29 (25%) in RPBE. In rev-vdW-DF2, all of them were too strong. RPBE's error is mostly that of NH₃ and two alkanes, which it binds too weakly or not at all. In rev-vdW-DF2, 7 differences between them of over 0.2 eV (0.61 on average) were 25% off, and 100% had the right sign. So rev-vdW-DF2 missed our pass mark (0.2 eV and 25%, with differences under 50% off and 85% right in sign). Trends between faces are barely tested. No measured case had a halogen, a precursor or a large ligand, or was on Mo or a compound.", "A random 75 early fragments were searched again, about three times as hard and from another seed. In rev-vdW-DF2 that found a state over 0.1 eV lower (3% of a mean formation energy) in 6 of them, by at most 0.8 eV. The larger ones among them had had about 50 to 65 starts on PET-MAD, where later ones have 112."], "first_starts_that_became_something_else_on_PET-MAD": {"2 F*": 39}, "outcome": "No minimum was found in which it stays whole. In rev-vdW-DF2 the lowest of its starts relaxed to 2 F*.", "run_times": ["a search for a fragment's poses with the learned potential PET-MAD (98 atoms): 230 s on 16 vCPUs (Intel Xeon).", "relaxations with a learned potential, and not DFT (98 atoms): 4 s on one shared H100.", "rev-vdW-DF2 relaxation of a slab, 5 runs (96 to 98 atoms): 26 to 540 s each on 16 vCPUs (AMD EPYC, Intel Xeon).", "rev-vdW-DF2 single point on a slab, with a search for lower electronic states, 2 runs (96 atoms): 18 to 381 s each on 16 vCPUs (AMD EPYC).", "r²SCAN+rVV10 single point on a slab, with a search for lower electronic states (96 atoms): 173 s on 16 vCPUs (AMD EPYC).", "optB88-vdW single point on a slab, with a search for lower electronic states (96 atoms): 42 s on 16 vCPUs (AMD EPYC).", "RPBE single point on a slab, with a search for lower electronic states (96 atoms): 36 s on 16 vCPUs (AMD EPYC)."]}